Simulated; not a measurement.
{"formula": "Hf2GaTe", "space_group": "Cmcm", "property": "optical response and colour of a metal", "method": {"name": "r²SCAN+rVV10", "program": "dft", "known_error": "In our tests on 21 metals, its reflectance near 633 nm missed the measured one by 4 percentage points in the median, but by 19 to 28 in copper, TiN and AuAl₂, and in an earlier test by 38 in VN."}, "notes": ["The spectrum is that of independent particles, without local fields or spin–orbit coupling. The free electrons' damping isn't calculated, but taken as 0.1 eV. The transitions between bands are smeared by 0.1 eV, and their lifetimes, which would smooth peaks and dips, are left out.", "A reflectance is a flat surface's at normal incidence, and the colour is that of its mirror reflection in daylight. They and ε are means over polarisations. The film is free-standing and has that mean ε, and the sunlight is AM1.5G. The sphere is far smaller than the wavelength, and a value for a range is a mean over photon energy. The dip is the lowest clear local minimum from 390 to 750 nm, and its place is only rough.", "Local fields would change ε most for light polarised perpendicular to its layers.", "The lowest plasmon is taken as the first energy at which ε₁ rises through zero with an ε₂ under 2, or under 5 if that zero is sharp. The strongest peak of energy loss can lie far higher. Over 8 eV ε₁ often grazes zero, so the plasmon can be many eV wide, and another zero could have counted. Its energy hasn't been tested against measurement."], "values": {"unscreened_plasma_energy_of_free_electrons_eV": 3.32, "least_unscreened_plasma_energy_over_polarisations_eV": 2.58, "polarisation_of_plasmon_and_onset": "along c", "lowest_plasmon_eV": 17.75, "interband_onset_eV": null, "reflectance_percent": {"450 nm": 38, "550 nm": 40, "633 nm": 42, "650 nm": 43}, "permittivity_at_633_nm": {"ε1": 3.4, "ε2": 12}, "dip_in_reflectance": {"wavelength_nm": 440, "reflectance_percent": 38}, "interband_ε2": {"0.5 eV": 17, "0.75 eV": 14, "1 eV": 20, "1.25 eV": 21, "1.5 eV": 22, "2 eV": 12, "3 eV": 11, "5 eV": 9.7}, "colour_CIELAB": {"L*": 69, "a*": 0, "b*": 1, "C*": 1}, "sunlight_absorbed_by_an_opaque_piece_percent": 53, "daylight_through_a_10_nm_film_percent": 35, "width_of_hyperbolic_range_eV": 0.0, "absorption_of_a_small_sphere_in_water_um2_per_um3": {"400 to 700 nm": 14, "700 to 1350 nm": 5.4}, "mean_interband_ε2_from_800_to_2500_nm": 19}, "structure": {"cell": {"a": 3.729, "b": 24.535, "c": 3.767}, "sites": [["Hf", "4c", 0, 0.065, 0.25], ["Hf", "4c", 0, 0.359, 0.25], ["Ga", "4c", 0, 0.4686, 0.25], ["Te", "4c", 0, 0.1903, 0.25]], "relaxed_in": "r²SCAN+rVV10", "starting_structure": "a guess, made by putting other elements into another crystal's structure, and relaxing or resizing it with learned potentials"}, "ground_state": {"method": "r²SCAN+rVV10", "program": "dft", "energy_above_hull_meV_per_atom": 0, "magnetic_order": "none"}, "notes_on_the_results": {"notes": ["The free electrons' plasma energy is 3.32 eV (3.2 along a, 2.6 along b and 4.0 along c). The plasmon is given for light polarised along c, where the crystal conducts best. That polarisation's ε₁ first rises through zero at 0.79 eV, but with an ε₂ of 14 that is too damped to count as a plasmon. The lowest zero that is sharp, or has little loss, is the plasmon at 17.75 eV.", "Up to 8 eV, the mean ε₂ of the transitions between bands has local peaks of 23 at 1.4 eV and 14 at 4.2 eV. For light polarised along c, the ε₂ of the transitions between bands is already over 1 at 0.3 eV, the lowest energy that is looked at, so no onset is given. A clear window, in which it stays under 1 just above the plasmon, is looked for only where the plasmon lies under 5 eV.", "At 633 nm, depending on the polarisation, it reflects 43% along a, 40% along b and 41% along c, a contrast of 3 points.", "The absorption of a small sphere of it in water has no strong, clear peak between 0.5 and 5 eV, but rises to 46 μm² per μm³ by 5 eV. The sphere's plasmon needs ε₁ near −3.5 and a small ε₂.", "From 4.38 eV to 4.96 eV, ε₁ is negative for one polarisation and positive for another, and that is the widest of several such stretches. But to count as hyperbolic it has to be larger in size than ε₂ in both, and no such range is 0.05 eV wide. Within that stretch it comes nearest at 4.52 eV, where ε is −0.11 + 11i along a, −1.6 + 12i along b and 2.0 + 11i along c."]}, "run_times": {"this_property": ["r²SCAN+rVV10 single point with independent-particle optics (8 atoms, 480 k-points, 240-point k-mesh for the optics, 152 bands, k·p interpolation between the k-points): 2.8 min on 4 vCPUs (AMD EPYC)."]}}